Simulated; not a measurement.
{"material": "P4/nmm ZrSiS(001) on Pnma NiSi(001)", "family": "joints between two conductors", "design": {"substrate": "NiSi", "film": "ZrSiS", "fit": 1}, "method": "One abrupt interface between two stoichiometric slabs in vacuum, at 0 K, with the film strained to the substrate. Indices are on the axes of each space group's standard setting. Each crystal was relaxed beforehand in r²SCAN+rVV10 in VASP. The learned potential PET-MAD ranked its faces and endings, and with D3 chose the arrangement, and but for magnetic metals and some other magnets set the film's thinning and inner displacements and each slab's far face, which DFT holds as they are. r²SCAN+rVV10 in our DFT code (PAW, 480 eV, dipole correction) relaxed up to 6 Å on each side of the interface, and the same atoms of each slab alone, for up to three pairs of endings. The values are those of the pair with the highest work of separation less the cost of its two cuts, which is the potential's less what the bare slabs gain in DFT.", "check_against_measurements": {"summary": "The works were compared with published values for 30 pairs. The 6 pairs of solid elements, whose values rest on estimated surface energies, were 0.27 J/m² off (root mean square), but the 24 of a metal on a carbide, nitride or boride, mostly measured as liquid drops and then raised by 28% (the median by which the solid metals' calculated surface energies exceed their liquids' measured surface tensions), were 1.3 J/m² too high on average, and their differences hardly beat predicting none (1.15 against 1.26 J/m²). The work functions of 41 faces, nearly all of elements, were 0.31 eV off, and 0.11 eV too low on average. Works between other compounds, and the distance, are unchecked. About a fifth of the library was added after this comparison: most of its magnets, ordered alloys and semimetals, every crystal of over 24 atoms, and those with Pr, Nd or a noble gas.", "properties": {"work of separation": {"bar": "missed, with an error in a change of 1.18 J/m², against a bar of 0.45 and 1.44 for predicting no change", "least_change_taken_as_resolved": "1.45 J/m²"}, "contact potential": {"bar": "missed, with an error in a change of 0.41 eV, against a bar of 0.30 and 0.82 for predicting no change", "least_change_taken_as_resolved": "0.45 eV"}}}, "warnings": ["Nothing tests how far the two crystals would react in time, or whether this interface could be grown. Other faces, endings or oxygen contents can give very different values."], "caution": "Some of these results are doubtful; see the notes after them.", "substrate": {"formula": "NiSi", "space_group": "Pnma", "lattice_lengths_A": [5.109, 3.329, 5.567], "face": "(001)", "cells_in_the_ending": 1, "outer_planes_before_relaxing": "Si, Ni at 0.6 Å, Ni at 1.3 Å, Si at 1.9 Å", "on_the_relaxed_bare_face": "each element's outermost atom lies at a depth of 0.0 Å for Si and 0.7 Å for Ni", "bare_work_function_eV": 4.54}, "film": {"formula": "ZrSiS", "space_group": "P4/nmm", "lattice_lengths_A": [3.544, 3.544, 8.116], "face": "(001)", "cells_in_the_ending": 1, "outer_planes_before_relaxing": "S, Zr at 0.9 Å", "on_the_relaxed_bare_face": "each element's outermost atom lies at a depth of 0.0 Å for S, 1.0 Å for Zr and 3.1 Å for Si", "note": "The lattice lengths are the unstrained crystal's, and the bare levels the strained film's.", "bare_work_function_eV": 4.83}, "fit": "4 cells of ZrSiS(001) on 3 of NiSi(001), with [110] along [100], in 51.0 Å² and 108 atoms; the film is strained by +1.9% and −0.4% in the plane and −0.3% along its normal", "values": {"work_of_separation_J_per_m2": 1.21, "shortest_distance_across_A": 2.27, "contact_potential_eV": 0.3}, "standard_errors": {}, "definitions": {"work_of_separation_J_per_m2": "The energy to part the interface into two relaxed slabs, with the film still strained.", "shortest_distance_across_A": "The shortest distance between an atom of the substrate and one of the film.", "contact_potential_eV": "The film's work function less the substrate's, on the bare faces that join."}, "search": ["the learned potential PET-MAD, with D3's dispersion, relaxed 32 placings, and has a work of separation of 1.33 J/m² for this one", "NiSi ends, before relaxing and in one cell of its face, in Si, Ni at 0.6 Å, Ni at 1.3 Å, Si at 1.9 Å", "ZrSiS ends, before relaxing and in one cell of its face, in S, Zr at 0.9 Å"], "other_endings": [], "bonding": "shortest distance across 2.27 Å (S–Si, the film's atom first); contacts within 1.17 times their covalent radii and 0.7 Å of both atoms' shortest: S–Si 3.9 per nm² at 2.27 Å, S–Ni 5.9 per nm² at 2.29–2.65 Å, Zr–Si 2.0 per nm² at 2.80 Å", "structure": {"cell_A": [[0.0, 5.109, 0.0], [-9.986, 0.0, 0.0], [0.0, 0.0, 43.2]], "symbols": "Si Ni Ni Si Si Ni Ni Si Si Ni Ni Si Si Ni Ni Si Si Ni Ni Si Si Ni Ni Si Si Ni Ni Si Si Ni Ni Si Si Ni Ni Si Si Ni Ni Si Si Ni Ni Si Si Ni Ni Si Si Ni Ni Si Si Ni Ni Si Si Ni Ni Si S Zr Si Si Zr S S Zr Si Si Zr S S Zr Si Si Zr S S Zr Si Si Zr S S Zr Si Si Zr S S Zr Si Si Zr S S Zr Si Si Zr S S Zr Si Si Zr S", "substrate_atoms": 60, "positions_from_the_learned_potential_A": [[-4.16, 0.94, 7.26], [-5.83, 2.42, 7.67], [-5.82, 5.02, 8.34], [-4.16, 3.46, 8.81], [-5.82, 1.61, 9.83], [-4.16, 0.02, 10.38], [-4.16, 2.6, 11.04], [-5.82, 4.19, 11.64], [-4.16, 0.91, 12.55], [-5.82, 2.51, 13.14], [-5.82, 5.07, 13.83], [-4.16, 3.47, 14.41], [-5.88, 1.63, 15.35], [-4.16, 0.06, 15.85], [-4.16, 2.59, 16.5], [-5.83, 4.19, 17.09], [-4.16, 0.9, 17.98], [-5.77, 2.45, 18.46], [-5.63, 4.96, 19.31], [-4.16, 3.1, 19.87], [-0.83, 0.94, 7.26], [-2.5, 2.42, 7.67], [-2.5, 5.02, 8.34], [-0.83, 3.46, 8.81], [-2.5, 1.61, 9.83], [-0.83, 0.02, 10.38], [-0.83, 2.6, 11.04], [-2.5, 4.19, 11.64], [-0.83, 0.91, 12.55], [-2.5, 2.51, 13.14], [-2.5, 5.07, 13.83], [-0.83, 3.47, 14.41], [-2.44, 1.63, 15.35], [-0.77, 0.03, 15.99], [-0.77, 2.56, 16.62], [-2.5, 4.19, 17.1], [-0.85, 0.91, 18.3], [-2.55, 2.45, 18.46], [-2.7, 4.97, 19.32], [-1.02, 3.45, 19.72], [-7.49, 0.94, 7.26], [-9.15, 2.42, 7.67], [-9.15, 5.02, 8.34], [-7.49, 3.46, 8.81], [-9.15, 1.61, 9.83], [-7.49, 0.02, 10.38], [-7.49, 2.6, 11.04], [-9.15, 4.19, 11.64], [-7.49, 0.91, 12.55], [-9.15, 2.51, 13.14], [-9.15, 5.07, 13.83], [-7.49, 3.47, 14.41], [-9.16, 1.64, 15.31], [-7.56, 0.03, 15.98], [-7.55, 2.56, 16.62], [-9.16, 4.18, 17.32], [-7.47, 0.91, 18.29], [-9.15, 2.47, 18.8], [-9.15, 4.94, 19.51], [-7.3, 3.45, 19.72], [-6.65, 0.16, 35.94], [-4.15, 0.16, 35.0], [-5.4, 3.99, 32.85], [-5.4, 1.43, 32.85], [-6.65, 0.16, 30.69], [-4.15, 0.16, 29.82], [-6.65, 0.16, 27.84], [-4.15, 0.16, 26.97], [-5.4, 3.99, 24.8], [-5.4, 1.43, 24.8], [-6.65, 0.15, 22.66], [-4.15, 0.17, 21.57], [-1.66, 0.16, 35.94], [-9.15, 0.16, 35.0], [-0.41, 3.99, 32.85], [-0.41, 1.43, 32.85], [-1.65, 0.16, 30.69], [-9.14, 0.16, 29.82], [-1.65, 0.16, 27.84], [-9.14, 0.16, 26.97], [-0.41, 4.0, 24.83], [-0.41, 1.43, 24.82], [-1.66, 0.14, 22.66], [-9.15, 0.19, 21.74], [-9.15, 2.71, 35.94], [-6.65, 2.71, 35.0], [-7.9, 1.43, 32.85], [-7.9, 3.99, 32.85], [-9.14, 2.71, 30.69], [-6.65, 2.71, 29.82], [-9.14, 2.71, 27.84], [-6.65, 2.71, 26.97], [-7.89, 1.43, 24.82], [-7.89, 4.0, 24.82], [-9.15, 2.72, 22.72], [-6.72, 2.7, 21.81], [-4.15, 2.71, 35.94], [-1.66, 2.71, 35.0], [-2.9, 1.43, 32.85], [-2.9, 3.99, 32.85], [-4.15, 2.71, 30.69], [-1.66, 2.71, 29.82], [-4.15, 2.71, 27.84], [-1.65, 2.71, 26.97], [-2.91, 1.43, 24.8], [-2.91, 3.99, 24.8], [-4.15, 2.72, 22.64], [-1.58, 2.7, 21.81]], "relaxed_positions_A": [[-4.16, 0.94, 7.26], [-5.83, 2.42, 7.67], [-5.82, 5.02, 8.34], [-4.16, 3.46, 8.81], [-5.82, 1.61, 9.83], [-4.16, 0.02, 10.38], [-4.16, 2.6, 11.04], [-5.82, 4.19, 11.64], [-4.16, 0.91, 12.55], [-5.82, 2.51, 13.14], [-5.82, 5.07, 13.83], [-4.16, 3.47, 14.41], [-5.87, 1.64, 15.36], [-4.16, 0.06, 15.87], [-4.16, 2.6, 16.51], [-5.82, 4.2, 17.14], [-4.16, 0.92, 18.02], [-5.78, 2.46, 18.5], [-5.63, 4.97, 19.36], [-4.16, 3.06, 19.9], [-0.83, 0.94, 7.26], [-2.5, 2.42, 7.67], [-2.5, 5.02, 8.34], [-0.83, 3.46, 8.81], [-2.5, 1.61, 9.83], [-0.83, 0.02, 10.38], [-0.83, 2.6, 11.04], [-2.5, 4.19, 11.64], [-0.83, 0.91, 12.55], [-2.5, 2.51, 13.14], [-2.5, 5.07, 13.83], [-0.83, 3.47, 14.41], [-2.45, 1.64, 15.36], [-0.78, 0.03, 16.0], [-0.78, 2.57, 16.62], [-2.5, 4.2, 17.14], [-0.85, 0.93, 18.32], [-2.54, 2.46, 18.5], [-2.69, 4.97, 19.36], [-1.01, 3.46, 19.78], [-7.49, 0.94, 7.26], [-9.15, 2.42, 7.67], [-9.15, 5.02, 8.34], [-7.49, 3.46, 8.81], [-9.15, 1.61, 9.83], [-7.49, 0.02, 10.38], [-7.49, 2.6, 11.04], [-9.15, 4.19, 11.64], [-7.49, 0.91, 12.55], [-9.15, 2.51, 13.14], [-9.15, 5.07, 13.83], [-7.49, 3.47, 14.41], [-9.15, 1.65, 15.33], [-7.54, 0.03, 16.0], [-7.54, 2.57, 16.62], [-9.15, 4.18, 17.32], [-7.47, 0.93, 18.32], [-9.15, 2.49, 18.81], [-9.15, 4.95, 19.5], [-7.3, 3.45, 19.78], [-6.66, 0.14, 36.03], [-4.16, 0.14, 35.09], [-5.41, 3.97, 32.93], [-5.4, 1.42, 32.93], [-6.65, 0.14, 30.78], [-4.16, 0.14, 29.9], [-6.65, 0.14, 27.93], [-4.16, 0.14, 27.05], [-5.4, 3.98, 24.86], [-5.4, 1.41, 24.85], [-6.65, 0.13, 22.71], [-4.15, 0.13, 21.54], [-1.66, 0.14, 36.03], [-9.15, 0.14, 35.09], [-0.41, 3.97, 32.93], [-0.41, 1.42, 32.93], [-1.66, 0.14, 30.78], [-9.15, 0.14, 29.9], [-1.66, 0.14, 27.93], [-9.15, 0.14, 27.05], [-0.41, 3.98, 24.88], [-0.41, 1.41, 24.87], [-1.66, 0.13, 22.71], [-9.15, 0.16, 21.77], [-9.15, 2.7, 36.03], [-6.65, 2.7, 35.09], [-7.9, 1.42, 32.93], [-7.9, 3.97, 32.93], [-9.15, 2.7, 30.78], [-6.65, 2.7, 29.9], [-9.15, 2.7, 27.93], [-6.65, 2.7, 27.05], [-7.9, 1.41, 24.87], [-7.9, 3.98, 24.88], [-9.15, 2.69, 22.78], [-6.73, 2.69, 21.84], [-4.16, 2.7, 36.03], [-1.66, 2.7, 35.09], [-2.91, 1.42, 32.93], [-2.91, 3.97, 32.93], [-4.16, 2.7, 30.78], [-1.66, 2.7, 29.9], [-4.16, 2.7, 27.93], [-1.66, 2.7, 27.05], [-2.91, 1.41, 24.85], [-2.91, 3.98, 24.86], [-4.16, 2.71, 22.68], [-1.59, 2.69, 21.84]], "largest_force_eV_per_A": 0.008}, "notes_on_the_results": {"warnings": ["ZrSiS has few states at its Fermi level, which its faces, strain or doping can therefore move, and it's calculated without spin–orbit coupling."]}, "run_times": ["structure search with the learned potential PET-MAD and D3 (108 atoms): 150 s on 16 vCPUs (AMD EPYC).", "r²SCAN+rVV10 relaxation of a slab in our DFT code, 3 runs (48 to 108 atoms): 34 to 232 s each on 16 vCPUs (AMD EPYC, Intel Xeon).", "r²SCAN+rVV10 single point of a slab in our DFT code (108 atoms): 302 s on 60 vCPUs (AMD EPYC).", "r²SCAN+rVV10 single point of a slab in our DFT code, 2 runs (48 to 60 atoms): 68 to 144 s each on 16 vCPUs (AMD EPYC, Intel Xeon)."]}